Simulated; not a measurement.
{"formula": "C5H10CuO6", "space_group": "P2_1", "property": "surface energy and band edges", "of": {"face": "(1 0 0)", "termination": "O, with H at 0.72 Å, CH at 1.01 Å, O at 1.23 Å and CH at 1.72 Å beneath it as cut"}, "method": {"name": "r²SCAN+rVV10 on a slab", "program": "dft"}, "notes": ["The cut isn't flat, but goes round some atoms.", "The slab is bare and stoichiometric. A learned potential (PET-OMat) chose its cut and starting positions, from which r²SCAN+rVV10 relaxed it, with its middle held.", "The remaining notes are on the crystal's structure and ground state.", "r²SCAN binds monovalent Cu in oxides too weakly against divalent Cu and the metal, by about 0.1 eV for each Cu atom in our test against measurement. So it makes Cu₂O unstable against CuO and Cu, though the real one is stable.", "Without a U, the gap in r²SCAN+rVV10 of a compound with moments on an open d shell can be several times too narrow.", "r²SCAN+rVV10 can choose the wrong magnetic order, or give one to a crystal that really has none."], "caution": "Some of these results are doubtful; see the notes after them.", "structure": {"cell": {"a": 7.053, "b": 5.501, "c": 9.532, "beta": 102.99}, "sites": [["Cu", "2a", 0.2146, -0.0165, 0.3969], ["H", "2a", -0.0247, 0.6783, 0.9037], ["H", "2a", 0.0605, 0.6845, 0.1395], ["H", "2a", 0.2333, 0.162, 0.0828], ["H", "2a", 0.1947, 0.5189, 0.2498], ["H", "2a", 0.2255, 0.2055, 0.793], ["H", "2a", 0.2877, 0.22, 0.6239], ["H", "2a", 0.2642, 0.8301, 0.9391], ["H", "2a", 0.3661, 0.5638, 0.8824], ["H", "2a", 0.4745, 0.1983, 0.7818], ["H", "2a", 0.488, 0.3251, 0.0648], ["C", "2a", 0.1172, 0.7786, 0.6445], ["C", "2a", 0.3201, 0.8591, 0.7268], ["C", "2a", 0.3272, 0.1396, 0.7309], ["C", "2a", 0.3684, 0.7613, 0.8799], ["C", "2a", 0.4667, 0.7715, 0.6403], ["O", "2a", 0.0147, 0.6564, 0.7129], ["O", "2a", 0.0557, 0.8337, 0.5146], ["O", "2a", 0.1057, 0.2082, 0.028], ["O", "2a", 0.1657, 0.6875, 0.2263], ["O", "2a", 0.3825, 0.1619, 0.2916], ["O", "2a", 0.4387, 0.8138, 0.5077]], "relaxed_in": "r²SCAN+rVV10", "starting_structure": "a measured one from the Crystallography Open Database", "slab": {"atoms": 132, "thickness_A": 20.6, "surface_cell": {"a": 5.5, "b": 9.53, "gamma": 90.0}}}, "values": {"surface_energy_J_per_m2": null, "ionisation_energy_eV": null, "electron_affinity_eV": null}, "ground_state": {"method": "r²SCAN+rVV10", "program": "dft", "energy_above_hull_meV_per_atom": 119, "magnetic_order": "ferromagnetic", "kind_of_order_is_decided_in_this_method": false}, "notes_on_the_results": {"notes": ["More than 3.5 Å below the face, neighbouring atoms move 0.5 Å against each other as the slab relaxes, so it may no longer be a piece of this crystal. So its figures are unreliable, and none is given as a value.", "The cut breaks 3.8 Cu–O (1.98 Å) bonds per nm², besides 3.8 H···O (2.03 Å) hydrogen bonds, for the two new faces together.", "The remaining notes are on the crystal's structure and ground state.", "Its volume ends 5% smaller than in the measured structure from which it began. The calculation leaves out thermal and zero-point expansion.", "The magnetic order is undecided, since the lowest states are too close to rank with confidence."], "on_the_method": {"known_error": "None applies, since it gives no value."}}, "run_times": {"this_property": ["The learned potential PET-OMat, first guess at the structure, which DFT may not use (44 atoms): 39 s on 4 vCPUs (AMD EPYC).", "The learned potential PET-OMat, screening and relaxations of candidate slabs, 4 runs: from 6.2 min (at most 96 atoms, 1 face) to 21 min (at most 200 atoms, 8 faces) on 16 vCPUs (AMD EPYC), summing to 61 min.", "r²SCAN+rVV10 relaxation in a fixed cell, 9 runs (spin-polarised, cell with vacuum): from 75 s (88 atoms, 6 k-points, 9 steps) to 3.2 min (132 atoms, 6 k-points, 13 steps) on 16 vCPUs (Intel Xeon), summing to 19 min.", "r²SCAN+rVV10 single point, 15 runs (spin-polarised): from 18 s (44 atoms, 32 k-points) to 2.1 min (88 atoms, 12 k-points, cell with vacuum) on 16 vCPUs (Intel Xeon), summing to 16 min.", "r²SCAN+rVV10 single point with band energies, 5 runs (spin-polarised): from 17 s (44 atoms, 24 k-points, bands at 1 k-point) to 6.7 min (132 atoms, 12 k-points, bands at 18 k-points, cell with vacuum) on 16 vCPUs (Intel Xeon), summing to 17 min.", "HSE06 single point with band energies (44 atoms, 24 k-points, bands at 3 k-points, spin-polarised): 2.2 min on 16 vCPUs (Intel Xeon).", "HSE06 single point, 3 runs (88 atoms, 6 k-points, spin-polarised, cell with vacuum): 3.0 to 6.5 min each on 16 vCPUs (Intel Xeon), summing to 13 min.", "Together these used 34 vCPU-hours.", "These runs were for 5 cuts of its faces together."]}}